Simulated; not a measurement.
{"formula": "BaSrInWO6", "space_group": "C2/c", "property": "band gap", "method": {"name": "HSE06, without phonons or spin–orbit coupling", "program": "dft", "known_error": "In our one test on a magnet of a 4d or 5d metal HSE06's gap was about 2 eV wider than the measured one, and in 44 magnetic insulators of 3d metals it missed by 0.7 eV on average."}, "notes": ["Spin–orbit coupling, which is left out, may change this gap.", "An atomic sphere holds only a third to three quarters of a 4d or 5d ion's spin.", "Coordinates of k are in the reciprocal axes of the conventional cell.", "The remaining notes are on the crystal's structure and ground state.", "The gap in r²SCAN+U may be too narrow, but a U on Mo or W can also open a gap in a crystal that is really a metal.", "The magnetic orders were compared without spin–orbit coupling, which is strong on W, and can change which is lowest.", "r²SCAN+U can choose the wrong magnetic order, or give one to a crystal that really has none.", "A U can give moments to a compound with one d electron that really has none, as it does the metal SrVO₃, and VO₂, whose ions really pair."], "caution": "Some of these results are doubtful; see the notes after them.", "values": {"band_gap_eV": 1.63, "gap_type": "indirect, but nearly direct", "valence_top_at": "zone-boundary point k = (0, 0, 0.5)", "conduction_bottom_at": "Γ", "least_direct_gap_eV": 1.65, "least_direct_gap_at": "zone-boundary point k = (0, 0, 0.5)", "band_gap_with_spin_orbit_eV": null, "sizes_of_the_largest_moments_within_atomic_spheres_μB": {"W": 0.41}}, "structure": {"cell": {"a": 8.242, "b": 8.125, "c": 8.25, "beta": 90.02}, "sites": [["Ba", "4e", 0, 0.5062, 0.25], ["Sr", "4e", 0, 0.0084, 0.25], ["In", "4c", 0.25, 0.25, 0], ["W", "4d", 0.25, 0.25, 0.5], ["O", "8f", 0.008, 0.2249, 0.5339], ["O", "8f", 0.2151, 0.2422, 0.2578], ["O", "8f", 0.2324, 0.4841, 0.4989]], "relaxed_in": "r²SCAN+U (U = 3 eV on W)", "starting_structure": "a calculated one from the Alexandria database"}, "ground_state": {"method": "r²SCAN+U", "program": "dft", "energy_above_hull_meV_per_atom": 41, "band_gap_eV": 1.59, "band_gap_with_spin_orbit_eV": 1.58, "magnetic_order": "antiferromagnetic"}, "notes_on_the_results": {"notes": ["HSE06 can hold up moments and open a false gap in a compound of a 4d or 5d metal that is really a metal, as many ruthenates and molybdates are.", "HSE06 with spin–orbit coupling isn't set up here for magnets. The change that the coupling makes in r²SCAN+U would leave a gap of 1.63 eV, but what it does to this partly filled shell there needn't hold in HSE06.", "The remaining notes are on the crystal's structure and ground state.", "The crystal's relaxation began in space group P-1 with 20 atoms in the primitive cell, and ended within 0.03 Å of the higher symmetry of space group C2/c."]}, "run_times": {"this_property": ["HSE06 single point with band energies, 2 runs (20 atoms, 24 k-points, bands at 4 k-points, spin-polarised): 48 s to 2.6 min each on 16 vCPUs.", "PBEsol+U single point, 2 runs (20 atoms, 8 k-points, spin-polarised): 7 to 11 s each on 4 vCPUs (AMD EPYC).", "PBEsol+U search for the lowest filling of the orbitals (20 atoms, 8 k-points, spin-polarised, light settings): 41 s on 4 vCPUs (AMD EPYC).", "Together these used 58 vCPU-minutes."]}}